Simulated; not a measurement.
{"formula": "Hf4IrGa3", "space_group": "Pmm2", "property": "electric field gradients and quadrupole couplings", "method": {"name": "r²SCAN", "program": "dft", "known_error": "These runs use's own PAW data, which differ from the ground state's."}, "notes": ["The gradients are for atoms at rest. Vzz is the tensor's principal value of largest size. A coupling is the size of eQVzz/h, for the isotope's tabulated quadrupole moment Q (Stone, IAEA, INDC(NDS)-0833, 2021). A site's number counts its element's sites in the structure's order.", "Spin–orbit coupling is left out, which can move the gradients at and beside Hf and Ir. In our tests it moved some heavy elements' by next to nothing, and Bi's in Bi₂Se₃ by over half."], "caution": "Some of these results are doubtful; see the notes after them.", "structure": {"cell": {"a": 3.78, "b": 3.856, "c": 10.149}, "sites": [["Hf", "1a", 0, 0, 0], ["Hf", "1b", 0, 0.5, 0.2941], ["Hf", "1c", 0.5, 0, 0.5042], ["Hf", "1d", 0.5, 0.5, 0.7865], ["Ir", "1a", 0, 0, 0.7382], ["Ga", "1b", 0, 0.5, 0.5637], ["Ga", "1c", 0.5, 0, 0.2283], ["Ga", "1d", 0.5, 0.5, 0.0696]], "relaxed_in": "r²SCAN", "starting_structure": "a calculated one from the Alexandria database"}, "values": {"sites": {"Hf1": {"Vzz_1e21_V_per_m2": -19.1, "asymmetry": 0.06, "isotope": "177Hf", "quadrupole_coupling_size_MHz": 1558, "highest_NQR_line_MHz": 334}, "Hf2": {"Vzz_1e21_V_per_m2": -6.44, "asymmetry": 0.43, "isotope": "177Hf", "quadrupole_coupling_size_MHz": 525, "highest_NQR_line_MHz": 110}, "Hf3": {"Vzz_1e21_V_per_m2": -3.77, "asymmetry": 0.59, "isotope": "177Hf", "quadrupole_coupling_size_MHz": 307, "highest_NQR_line_MHz": 63.4}, "Hf4": {"Vzz_1e21_V_per_m2": 12.1, "asymmetry": 0.34, "isotope": "177Hf", "quadrupole_coupling_size_MHz": 983, "highest_NQR_line_MHz": 208}, "Ir": {"Vzz_1e21_V_per_m2": -22.4, "asymmetry": 0.67, "Vzz_axis": "along c (towards a neighbouring Hf)", "isotope": "191Ir", "quadrupole_coupling_size_MHz": 441, "highest_NQR_line_MHz": 237}, "Ga1": {"Vzz_1e21_V_per_m2": 2.02, "asymmetry": 0.91, "isotope": "69Ga", "quadrupole_coupling_size_MHz": 8.34, "highest_NQR_line_MHz": 4.72}, "Ga2": {"Vzz_1e21_V_per_m2": -2.85, "asymmetry": 0.29, "isotope": "69Ga", "quadrupole_coupling_size_MHz": 11.8, "highest_NQR_line_MHz": 5.97}, "Ga3": {"Vzz_1e21_V_per_m2": -2.48, "asymmetry": 0.71, "isotope": "69Ga", "quadrupole_coupling_size_MHz": 10.3, "highest_NQR_line_MHz": 5.55}}}, "ground_state": {"method": "r²SCAN", "program": "dft", "energy_above_hull_meV_per_atom": 32, "magnetic_order": "none"}, "notes_on_the_results": {"notes": ["By Löwdin's projections in the DFT code, Ir's d orbitals hold 7.95 electrons, and dxy + dx²−y² − (dxz + dyz)/2 − dz² is +0.10, with z along the axis of Vzz. These counts move charge from anions to cations, so they compare only between sites with like neighbours, and to about 0.03 electron. A positive imbalance makes Vzz more positive, but uneven p orbitals, which aren't counted, often outweigh it.", "The gradient at Ir is less sure than the known error says.", "At Hf1, Hf2, Hf3, Hf4, Ga1, Ga2 and Ga3, a coarser mesh of k-points may change the gradient by up to a quarter, or by 0.04 × 10²¹ V/m² where it is small.", "Where the asymmetry is near 1, Vzz's sign and axis say little."]}, "run_times": {"this_property": ["r²SCAN single point with electric field gradients (8 atoms, 2,700 k-points): 68 s on 16 vCPUs (Intel Xeon).", "r²SCAN single point with electric field gradients on a coarser k-mesh as a check (8 atoms, 1,300 k-points): 81 s on 4 vCPUs (Intel Xeon).", "r²SCAN single point (8 atoms, 616 k-points): 95 s on 4 vCPUs (AMD EPYC).", "Together these used 30 vCPU-minutes."]}}